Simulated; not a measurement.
{"formula": "CuPO3F", "space_group": "P-1", "property": "surface energy and band edges", "of": {"face": "(1 1 1)", "termination": "OF, with Cu at 0.54 Å beneath it as cut"}, "method": {"name": "r²SCAN on a slab, with HSE06 for the band edges that are marked so", "program": "dft", "known_error": "Magnets with a gap are untested, and on ten faces of other crystals ionisation energies were on average 0.8 eV too low in r²SCAN and 0.4 eV off in HSE06, and up to 1.7 and 1.1 too low."}, "notes": ["The slab was started in the crystal's magnetic order, and no other was tried at the face.", "The band edges are the crystal's own, and leave out the face's states in the gap.", "The moments are sizes, for each element's outermost atoms, however deep those lie. Each is within a sphere whose radius is about 0.4 of its atom's shortest bond, so a change in that bond at the face changes the value by that alone.", "The cut isn't flat, but goes round some atoms.", "The cut breaks 9.4 Cu–O (1.92 to 2.45 Å) bonds per nm², for the two new faces together.", "The slab's atoms weren't shaken in DFT, so any distortion that orders the orbitals at the face may have been missed. In our tests with a U on six faces whose ions have a choice of orbitals, shaking lowered two surface energies, by 12 and 23%.", "The slab is bare and stoichiometric. A learned potential (PET-OMat) chose its cut and starting positions, from which r²SCAN relaxed it, with its middle held. A reconstruction may have been missed.", "The remaining notes are on the crystal's structure and ground state.", "r²SCAN can choose the wrong magnetic order, or give one to a crystal that really has none."], "caution": "The crystal's structure or ground state is in some doubt; see the notes after the results.", "structure": {"cell": {"a": 6.141, "b": 9.311, "c": 9.939, "alpha": 62.41, "beta": 73.97, "gamma": 73.97}, "sites": [["Cu", "2i", 0.0047, 0.391, 0.189], ["Cu", "2i", 0.2164, 0.9137, 0.7206], ["Cu", "2i", 0.4384, 0.8418, 0.9895], ["P", "2i", 0.0767, 0.2151, 0.948], ["P", "2i", 0.2729, 0.0269, 0.358], ["P", "2i", 0.45, 0.4601, 0.2367], ["O", "2i", 0.0729, 0.1432, 0.2734], ["O", "2i", 0.0709, 0.3808, 0.9391], ["O", "2i", 0.1366, 0.8606, 0.9453], ["O", "2i", 0.2621, 0.0383, 0.5045], ["O", "2i", 0.2969, 0.0967, 0.9942], ["O", "2i", 0.3076, 0.6428, 0.7604], ["O", "2i", 0.3152, 0.3988, 0.1729], ["O", "2i", 0.4359, 0.6431, 0.1722], ["O", "2i", 0.4956, 0.9501, 0.7511], ["F", "2i", 0.0635, 0.2327, 0.7877], ["F", "2i", 0.2387, 0.8536, 0.3931], ["F", "2i", 0.3401, 0.4104, 0.4103]], "relaxed_in": "r²SCAN", "starting_structure": "a calculated one from the Materials Cloud three-dimensional crystals database, as copied in the data set Massive Atomic Diversity", "slab": {"atoms": 216, "thickness_A": 16.8, "surface_cell": {"a": 10.14, "b": 16.8, "gamma": 87.7}}}, "values": {"surface_energy_J_per_m2": 0.4, "ionisation_energy_eV": 7.2, "electron_affinity_eV": 5.76, "ionisation_energy_hse06_eV": 8.38, "electron_affinity_hse06_eV": 4.44, "gap_at_face_eV": 0.9, "empty_surface_states_below_conduction_bottom_eV": 0.53, "tensile_surface_stress_averaged_over_directions_N_per_m": 0.7, "outer_atoms_move_out_from_slab_middle_A": {"O": -0.18, "F": 0.32}, "moment_within_spheres_of_topmost_atoms_μB": {"Cu": 0.65}, "their_moment_within_spheres_in_the_crystal_μB": {"Cu": 0.72}}, "ground_state": {"method": "r²SCAN", "program": "dft", "energy_above_hull_meV_per_atom": 0, "magnetic_order": "antiferromagnetic"}, "notes_on_the_results": {"notes": ["The remaining notes are on the crystal's structure and ground state.", "Without a U, the gap in r²SCAN of a compound with moments on an open d shell can be several times too narrow."]}, "run_times": {"this_property": ["The learned potential PET-OMat, first guess at the structure, which DFT may not use (72 atoms): 16 s on 4 vCPUs (Intel Xeon).", "The learned potential PET-OMat, screening and relaxations of candidate slabs, 6 runs: from 7 s (at most 96 atoms) to 14 min (at most 200 atoms, 7 faces) on 16 vCPUs (AMD EPYC), summing to 30 min.", "r²SCAN relaxation in a fixed cell, 6 runs (spin-polarised, cell with vacuum): from 2.4 min (144 atoms, 2 k-points, 9 steps) to 13 min (216 atoms, 6 k-points, 7 steps) on 16 vCPUs, summing to 44 min.", "r²SCAN single point, 12 runs (spin-polarised): from 18 s (72 atoms, 16 k-points) to 8.7 min (216 atoms, 6 k-points, cell with vacuum) on 16 vCPUs, summing to 35 min.", "r²SCAN single point with band energies, 4 runs (spin-polarised): from 13 s (72 atoms, 12 k-points, bands at 1 k-point) to 14 min (216 atoms, 6 k-points, bands at 14 k-points, cell with vacuum) on 16 vCPUs, summing to 26 min.", "HSE06 single point with band energies (72 atoms, 8 k-points, bands at 3 k-points, spin-polarised): 2.4 min on 32 vCPUs (AMD EPYC).", "HSE06 single point, 3 runs (144 atoms, spin-polarised, cell with vacuum): from 9.7 min (2 k-points) to 29 min (4 k-points) on 16 vCPUs (Intel Xeon), summing to 60 min.", "Together these used 53 vCPU-hours.", "These runs were for 3 cuts of its faces together."]}}